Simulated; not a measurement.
{"formula": "K2SiTe3O12", "space_group": "R-3m", "property": "spin–orbit splittings at the band edges", "method": {"name": "r²SCAN with spin–orbit coupling", "program": "dft", "known_error": "In our tests on 11 semiconductors with no atom heavier than tellurium, r²SCAN's split-off energies were typically 5% under the measured ones (in Carrier and Wei, arXiv:cond-mat/0403409), while its gaps are usually too narrow, and its spin splittings have had only one test against measurement (Sakano et al., arXiv:1205.3005)."}, "notes": ["The bands, and so the gap, were made self-consistent with spin–orbit coupling, with no atom moved.", "The crystal has an inversion, which with time reversal keeps every level twofold, so no band's spins are split.", "Coordinates of k are in the reciprocal axes of the conventional cell.", "The remaining notes are on the crystal's structure and ground state.", "The gap in r²SCAN is typically 20 to 30% too narrow, by our tests."], "values": {"r²SCAN_gap_without_the_coupling_eV": 1.82, "r²SCAN_gap_with_the_coupling_eV": 1.83, "valence_top_at": "near k = (0.24, 0.01, 1.43)", "conduction_bottom_at": "Γ", "valence_spin_splitting_meV": 0, "valence_spin_splitting_coefficient_α_eV_Å": 0, "conduction_spin_splitting_meV": 0, "conduction_spin_splitting_coefficient_α_eV_Å": 0}, "structure": {"cell": {"a": 7.083, "c": 16.441}, "sites": [["K", "6c", 0, 0, 0.3642], ["Si", "3a", 0, 0, 0], ["Te", "9d", 0.5, 0, 0.5], ["O", "18h", 0.1221, 0.8779, 0.9418], ["O", "18h", 0.132, 0.868, 0.1996]], "relaxed_in": "r²SCAN", "starting_structure": "a guess, made by putting other elements into another crystal's structure, and relaxing or resizing it with learned potentials"}, "ground_state": {"method": "r²SCAN", "program": "dft", "energy_above_hull_meV_per_atom": 0, "magnetic_order": "none"}, "notes_on_the_results": {"notes": ["Without the coupling, neither edge is a threefold level that lies clear of the other bands, so no split-off energy is given."]}, "run_times": {"this_property": ["r²SCAN+SOC single point with band energies (18 atoms, 50 k-points, with a search for the band edges over many further k-points): 11 s on 16 vCPUs (AMD EPYC)."]}}